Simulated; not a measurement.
{"formula": "Tl3Sn2TaS6", "space_group": "C2/m", "property": "orbital make-up of the electronic states", "method": {"name": "r²SCAN+rVV10, with Löwdin's projections of the states", "program": "our DFT code", "known_error": "In our tests on 61 crystals, our DFT code and VASP agreed within 0.05 eV on a centre and 1 point on a share nine times in ten, but another choice of orbitals often changes a share by 10 to 60% of itself, and typically moves a centre by 0.1 eV, or by 0.3 for an early metal's d and 0.7 for a metal's p."}, "notes": ["Our DFT code projects the states on free atoms' orbitals, made orthogonal by Löwdin's method, and our own script averages over energy, so counts and shares are approximate.", "A shell's centre is the mean energy of the middle 80% of its filled states, over all its element's atoms, and its marks are the means around their 10% and 90% points. Its count includes its share of the bonds, so a formally empty shell has one too.", "Energies are from the valence-band top, and states are counted down to −17 eV. A shell may have gaps between its marks, so its centre is a mean and needn't be a level. Weight in a distant band can pull a mark far out, and the centre too.", "The shares of the highest filled and the lowest empty state are means over any states that are degenerate with them. Those within 0.3 eV can differ, since a flatter band nearby can outweigh that state.", "The rest of the states lies in shells that aren't named, such as most elements' outer s, or in no orbital, as between the atoms. Most metals' empty p shells aren't projected on, so their neighbours' counts and shares take in part of that weight.", "These states are calculated without spin–orbit coupling, which would split Sn 5p, Ta 5d and Tl 6p.", "The remaining notes are on the crystal's structure and ground state.", "Without spin–orbit coupling, a narrow gap in r²SCAN+rVV10 of a compound of Sb, Te, Hg or Tl can be too wide as well as too narrow.", "With spin–orbit coupling a gap in r²SCAN+rVV10 is usually too narrow, so it needn't be nearer the real one than the gap without."], "values": {"filled_shells": {"Tl 6s": {"electrons_per_atom": 1.9, "centre_eV": -5.41, "lower_mark_eV": -7.3, "upper_mark_eV": -2.0}, "Tl 6p": {"electrons_per_atom": 1.0, "centre_eV": null, "lower_mark_eV": null, "upper_mark_eV": -2.0}, "Sn 5s": {"electrons_per_atom": 1.8, "centre_eV": -5.91, "lower_mark_eV": -9.9, "upper_mark_eV": -0.8}, "Sn 5p": {"electrons_per_atom": 1.6, "centre_eV": null, "lower_mark_eV": null, "upper_mark_eV": -2.6}, "Ta 5d": {"electrons_per_atom": 3.6, "centre_eV": null, "lower_mark_eV": null, "upper_mark_eV": -1.1}, "S 3p": {"electrons_per_atom": 4.6, "centre_eV": -3.68, "lower_mark_eV": -6.5, "upper_mark_eV": -1.7}}, "shares_within_0.3_eV_of_the_valence_band_top_percent": {"S 3p": 56, "Sn 5s": 27, "Ta 5d": 7, "Tl 6p": 4, "Sn 5p": 2, "the rest": 3}, "shares_within_0.3_eV_of_the_conduction_band_bottom_percent": {"Ta 5d": 61, "Tl 6p": 14, "Sn 5p": 9, "S 3p": 9, "Tl 6s": 1, "the rest": 6}, "shares_of_the_highest_filled_state_percent": {"S 3p": 64, "Sn 5s": 29, "Tl 6p": 3, "Tl 6s": 1, "the rest": 3}, "shares_of_the_lowest_empty_state_percent": {"Tl 6p": 56, "Sn 5p": 16, "S 3p": 10, "Tl 6s": 1, "the rest": 18}}, "structure": {"cell": {"a": 6.945, "b": 11.868, "c": 7.482, "beta": 107.31}, "sites": [["Tl", "2a", 0, 0, 0], ["Tl", "4g", 0, 0.328, 0], ["Sn", "4h", 0, 0.1667, 0.5], ["Ta", "2d", 0, 0.5, 0.5], ["S", "4i", 0.2734, 0, 0.7044], ["S", "8j", 0.2123, 0.3513, 0.6927]], "relaxed_in": "r²SCAN+rVV10", "starting_structure": "a calculated one from the Alexandria database"}, "ground_state": {"method": "r²SCAN+rVV10", "program": "our DFT code", "energy_above_hull_meV_per_atom": 9, "magnetic_order": "none"}, "notes_on_the_results": {"notes": ["Part of Tl 6p lies far down, among the s bands, which pull its lower mark down to −13.8 eV, and can pull its centre too, which comes out at −6.07 eV, so neither is given as a value.", "Part of Sn 5p lies far down, among the s bands, which pull its lower mark down to −13.7 eV, and can pull its centre too, which comes out at −5.75 eV, so neither is given as a value.", "Part of Ta 5d lies far down, among the s bands, which pull its lower mark down to −10.9 eV, and can pull its centre too, which comes out at −4.08 eV, so neither is given as a value."]}, "run_times": {"this_property": ["Our DFT code, r²SCAN+rVV10 single point with density of states (12 atoms, 100 k-points, 800-point k-mesh for the density of states): 45 s on 16 vCPUs (Intel Xeon)."]}}